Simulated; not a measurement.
{"formula": "Mg2SiO4", "space_group": "Cmc2_1", "property": "point defect", "of": {"defect": "interstitial Mg"}, "method": {"name": "HSE06 supercell at one k-point, with the atoms held where r²SCAN left them after a search in PBEsol, and corrected for its size", "program": "VASP 6.6.1, with our DFT code for the band gap and the permittivities, and pydefect 0.10.1 for the correction"}, "notes": ["Charges from +2 to −2 were calculated, in a supercell of 112 atoms whose images lie 10.9 Å apart. There, at one mean-value k-point, away from Γ, VASP relaxed 30 defect structures with PBEsol, and then, with r²SCAN, the best at each charge that the defect held. A relaxation stops, often at its first step in the second functional, once it is predicted to gain under 4 meV more in the first or 8 meV in the second, and that gain is counted. One that runs out of steps may have up to 50 meV left. The size correction (after Kumagai and Oba) uses a static permittivity of 10.6 to 18.4 by axis.", "Only its likeliest places were calculated, so a lower one may have been missed. Only the nearest neighbours are listed, so longer bonds may be left out.", "The remaining notes are on the crystal's structure and ground state.", "The gap in r²SCAN is typically 20 to 30% too narrow, by our tests."], "caution": "Some of these results are doubtful; see the notes after them.", "structure": {"cell": {"a": 2.765, "b": 9.376, "c": 9.366}, "sites": [["Mg", "4a", 0, 0.1091, 0], ["Mg", "4a", 0, 0.3613, 0.169], ["Si", "4a", 0, 0.373, 0.8143], ["O", "4a", 0, 0.0061, 0.253], ["O", "4a", 0, 0.2477, 0.361], ["O", "4a", 0, 0.2946, 0.642], ["O", "4a", 0, 0.4548, 0.9776]], "relaxed_in": "r²SCAN", "starting_structure": "a calculated one from the Materials Project"}, "values": {"host_band_gap_eV": 6.74, "stable_charges": [2, 0], "further_charges_may_be_stable": true, "transition_levels": [{"charges": "+2/0", "above_valence_band_eV": 4.35, "below_conduction_band_eV": 2.39}]}, "ground_state": {"method": "r²SCAN", "program": "our DFT code", "energy_above_hull_meV_per_atom": 208, "magnetic_order": "none"}, "notes_on_the_results": {"notes": ["VASP then ran HSE06 on five of the defect's structures and on the perfect cell, with the atoms held. Those are the states that were stable in r²SCAN or might become so, and the hybrid hasn't tested any other charge. The valence-band top is the perfect cell's highest level, moved by r²SCAN's step from its k-point to the true top, and the gap of 6.7 eV is HSE06's by our DFT code.", "The study in r²SCAN has these doubts. A charge more negative than 0 would be unusual for this defect, and isn't counted. Whether a charge more negative than 0 is stable isn't known, since that turns on an energy that this method can't give. The hybrid ran only on its structures, so a level beside a charge of −1 isn't settled here either.", "As the Fermi level rises through the gap, the defect's charge seems to go from +2 to 0, then −2. (+2/0) lies 4.35 eV above the valence-band top and 2.39 eV below the conduction-band bottom. It takes more than one electron at once (negative U), and there the charge +1 lies 1.10 eV higher. (0/−2) isn't settled, and came out 5.69 eV above the valence-band top and 1.05 eV below the conduction-band bottom. It takes more than one electron at once (negative U), and there the charge −1 lies 0.13 eV higher.", "At a charge of +2, it has 6 O at 1.87 to 2.13 Å, and one Si atom has moved 2.2 Å away from it. At a charge of 0, it has 6 O at 1.82 to 2.18 Å, and one Si atom has moved 1.9 Å away from it. At a charge of −2, it has 6 O at 1.90 to 2.14 Å, and one Si atom has moved 3.0 Å away from it.", "Where this defect's charge is +2 or +1, an atom has left its site, or a carrier lies some way off, so the defect has no clear centre. The size correction's point charge is then put at whichever of several places, among the defect's parts, makes the correction largest. One point charge describes so extended a defect only roughly, so those energies and their levels are less sure.", "At a charge of −2 the defect has more electrons than its kind usually holds. The extra electrons may be trapped on the host's atoms beside it, and no run shows whether they would be lower if trapped far away. At charges of +2, 0 and −2, six of the structures began with this Mg exchanged with a nearby Si. Low-lying results were relaxed at neighbouring charges too. The promising ones were relaxed with r²SCAN too, and were to count only where they lay over 0.05 eV below the best other structure. In VASP's runs with r²SCAN, those led to a lower structure than the rest of the search did, by 0.83 eV at +2, 1.24 eV at +1, 2.61 eV at 0, 3.13 eV at −1 and 4.74 eV at −2. At +2, +1, 0, −1 and −2 this Mg has taken the place of one Si, and lies 0.02 to 0.38 Å from that site. So the defect is there really Mg on Si's site, with an interstitial Si 2.29 to 3.03 Å away. At +2 that Si has 4 O at 1.59 to 1.62 Å. At 0 that Si is bonded to one of the host's Si, at 2.10 Å. At −1 that Si is bonded to one of the host's Si, at 2.10 Å. At −2 that Si is bonded to one of the host's Si, at 2.09 Å. No barrier between the forms was calculated, so a higher one may persist, with other levels. Once this Mg has the site of one Si, and that atom lies about 3.2 Å away or more, the two are taken as separate defects, and aren't counted here. Those may together cost less.", "HSE06 often makes so wide a gap too narrow, by a few tenths of an eV or, in the widest, by over 2 eV, so levels may lie further from one edge or both than is given, and one just inside the true gap may be missed.", "The remaining notes are on the crystal's structure and ground state.", "The crystal lies 208 meV per atom above another structure of this formula, a measured one (COD 9014297) in space group Pnma."], "on_the_method": {"known_error": "This sort of defect wasn't checked systematically, but donors' levels deeper than 0.1 eV were 0.3 eV from measured ones on average, and anion vacancies' 0.5 eV."}}, "run_times": {"this_property": ["Our DFT code, r²SCAN single point (14 atoms, 80 k-points): 11 s on 4 vCPUs (AMD EPYC).", "Our DFT code, HSE06 single point with band energies (14 atoms, 40 k-points, bands at 1 k-point): 22 s on 16 vCPUs (AMD EPYC).", "Our DFT code, r²SCAN single point with band energies (14 atoms, 225 k-points, bands at 4 k-points): 17 s on 4 vCPUs (AMD EPYC).", "Our DFT code, r²SCAN DFPT Γ-point phonons, permittivity and Born charges with their ground state (14 atoms, 80 k-points, further k-points of its own for the field's response): 29 s on 16 vCPUs (AMD EPYC).", "pydefect, finite-size charge corrections, 35 runs: 2 to 4 s each on 4 vCPUs, summing to 1.7 min.", "Its runs, timed or not, include those on the perfect crystal, and the semilocal search for the defect's structures."]}}